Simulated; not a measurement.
{"formula": "Rb3Fe(PO4)2", "space_group": "C2/m", "property": "altermagnetism and spin splitting", "method": {"name": "r²SCAN+U (U = 2.5 eV on Fe)", "program": "dft", "known_error": "Its classing of a given order agreed with a second analysis for all 137 antiferromagnets in our tests, so it is as sure as the calculated order and structure."}, "notes": ["These values belong to the calculated collinear order, which may well not be the real one, and another order would have others.", "In the calculated order, spins are opposed in half of the Fe–Fe pairs at 5.40 Å and in all at 5.45 Å. The real crystal's pattern can be another.", "The remaining notes are on the crystal's structure and ground state.", "In our tests on oxides, the gap in r²SCAN with a U missed measured ones by 0.5 eV on average, and was about as often too wide as too narrow.", "r²SCAN+U can choose the wrong magnetic order, or give one to a crystal that really has none."], "structure": {"cell": {"a": 9.325, "b": 5.446, "c": 8.044, "beta": 90.48}, "sites": [["Rb", "2a", 0, 0, 0], ["Rb", "4i", 0.3435, 0, 0.7641], ["Fe", "2c", 0, 0, 0.5], ["P", "4i", 0.3253, 0, 0.297], ["O", "4i", 0.1619, 0, 0.3342], ["O", "4i", 0.3425, 0, 0.1087], ["O", "8j", 0.1039, 0.2666, 0.6301]], "relaxed_in": "r²SCAN+U (U = 2.5 eV on Fe)", "starting_structure": "a calculated one, made by putting other elements into a structure from the Materials Project or the Crystallography Open Database and relaxing it with the learned potential PET-OMat"}, "values": {"is_altermagnet": false, "largest_spin_moment_within_a_sphere_μB": 4.1}, "ground_state": {"method": "r²SCAN+U", "program": "dft", "energy_above_hull_meV_per_atom": 0, "magnetic_order": "antiferromagnetic"}, "notes_on_the_results": {"notes": ["It isn't an altermagnet, since a translation takes one spin's atoms to the other's, which makes the two spins' bands the same at every k-point. None of the orders that were searched is one."]}}